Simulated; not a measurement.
{"formula": "Hf2MnAl3", "space_group": "R-3m", "property": "magnetic moments under pressure", "method": {"name": "r²SCAN, from cells of slightly less and more volume with the shape and atoms relaxed, at 0 K", "program": "dft", "known_error": "In our tests of r²SCAN on three strongly magnetic metals, the net moment's fall with pressure was within 12% of the measured one in two of them, but three times too small in YFe₂, and in 29 crystals whose d ln m/d ln V was 1 or more, another meta-GGA found no magnetic order in half, and typically differed by a factor of two in the rest."}, "notes": ["The values leave out spin–orbit coupling.", "The remaining notes are on the crystal's structure and ground state.", "r²SCAN can give a metal moments that are too large, or that the real one lacks, and can choose the wrong order."], "caution": "The crystal's structure or ground state is in some doubt; see the notes after the results.", "values": {"log_moment_slope_with_log_volume": 0.92, "hydrostatic_bulk_modulus_GPa": 121}, "structure": {"cell": {"a": 5.256, "c": 12.74}, "sites": [["Hf", "6c", 0, 0, 0.3729], ["Mn", "3a", 0, 0, 0], ["Al", "9d", 0.5, 0, 0.5]], "relaxed_in": "r²SCAN", "starting_structure": "a calculated one from the Alexandria database"}, "ground_state": {"method": "r²SCAN", "program": "dft", "energy_above_hull_meV_per_atom": 8, "magnetic_order": "antiferromagnetic"}, "notes_on_the_results": {"notes": ["With 2% less and more volume (steps of 0.02 in ln V), and the shape and atoms relaxed, in the same magnetic order, the pressure changes by +2.52 and −2.33 GPa, which is a bulk modulus of 121 GPa. Each 1% of volume changes a by 0.34% and c by 0.32%.", "The integral of the spin density's size, which is 0.74 μB per atom, changes by −1.91% when squeezed and by +1.78% when stretched, so d ln m/d ln V is 0.92.", "The remaining notes are on the crystal's structure and ground state.", "The crystal lies 8 meV per atom above another structure of this formula, one from Alexandria in space group P6_3/mmc.", "In its magnetic order, a distortion strains the crystal by up to 0.2% and shifts atoms by up to 0.03 Å, which is averaged out in the structure that is given."]}, "run_times": {"this_property": ["r²SCAN relaxation in a fixed cell, 7 runs (24 atoms, 240 k-points, spin-polarised): from 82 s (1 step) to 3.2 min (3 steps) on 16 vCPUs (AMD EPYC), summing to 16 min."]}}